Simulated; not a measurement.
{"formula": "CmHI2", "space_group": "R3m", "property": "refractive index and optical absorption", "method": {"name": "r²SCAN+rVV10 by independent particles, moved to HSE06's gap, without excitons, local fields, phonons or spin–orbit coupling", "program": "dft", "known_error": "We have no test on magnets, and in our tests on 54 other crystals with direct gaps over 1.2 eV, it missed the refractive index measured below the gap by 3% on average."}, "notes": ["Spin–orbit coupling, which is left out, narrows the band gap by an estimated 0.43 eV, and may move the onsets by as much.", "The onsets share the error of HSE06's gap. We have no test on such magnets, and in our tests on four magnetic dioxides of actinides HSE06 missed the measured gap by 0.3 eV on average.", "The remaining notes are on the crystal's structure and ground state.", "Nearly all the compounds of Cm from which the hull is built are copies of like elements' compounds, so a missing competing phase is likelier than usual.", "The gap of a halide in r²SCAN+rVV10 is typically 25 to 35% too narrow, by our tests.", "With spin–orbit coupling a gap in r²SCAN+rVV10 is usually too narrow, so it needn't be nearer the real one than the gap without.", "r²SCAN+rVV10 can choose the wrong magnetic order, or give one to a crystal that really has none."], "caution": "Some of these results are doubtful; see the notes after them.", "structure": {"cell": {"a": 4.049, "c": 23.263}, "sites": [["Cm", "3a", 0, 0, 0], ["H", "3a", 0, 0, 0.3333], ["I", "3a", 0, 0, 0.5744], ["I", "3a", 0, 0, 0.7588]], "relaxed_in": "r²SCAN+rVV10", "starting_structure": "a guess, made by putting other elements into another crystal's structure, with its cell estimated from like compounds, by learned potentials and a fit to DFT's volumes"}, "values": {"refractive_index_at_long_wavelengths": 2.28, "electronic_permittivity": 5.21, "refractive_index_at_589_nm": 2.37, "refractive_index_at_589_nm_by_polarisation": {"across c": 2.38, "along c": 2.35}, "birefringence_at_long_wavelengths": 0.018, "birefringence_at_589_nm": 0.027, "abbe_number": 20, "onset_of_direct_absorption_at_1_per_μm_eV": 3.9, "onset_above_band_gap_eV": 0.18, "onset_of_direct_absorption_at_10_per_μm_eV": 4.36, "direct_absorption_at_589_nm_per_μm": 0, "efficiency_of_an_ideal_solar_cell_0.5_μm_thick_by_direct_absorption_percent": 0.1}, "ground_state": {"method": "r²SCAN+rVV10", "program": "dft", "energy_above_hull_meV_per_atom": 0, "magnetic_order": "antiferromagnetic"}, "notes_on_the_results": {"notes": ["Every transition is moved up by 0.99 eV, which makes the least direct gap 3.76 eV, as in HSE06. The band gap in HSE06 is 3.73 eV, and without phonons nothing is absorbed between the two.", "The transition across r²SCAN+rVV10's least direct gap is weak: its Kane energy 2|p|²/m is 0.05 eV, as a mean over polarisations (0.08 across c and 0.00 along c). That is summed over the 2 transitions within about 0.03 eV of the lowest. The first transition at that point whose mean Kane energy is 1 eV or more lies 1.15 eV higher.", "The polarisations' onsets lie close together: their spread, from where one reaches 1 per μm to where all do, is 0.06 eV.", "Up to 11 eV, the mean ε₂, smoothed by 0.1 eV, has a peak of 9.5 at 7.1 eV.", "In a magnet one shift for all transitions is crude, and those within an ion's own shell, which colour many such crystals, are missing. Its magnetic order, with its orbitals, has less symmetry than the given structure, and so adds to any difference between polarisations. Domains, or warmth, would average that part out. Local fields would lower the index and the absorption most for light polarised perpendicular to its layers. In our tests on four layered semiconductors, that index less the one within the layers was 0.2 to 0.6 too high, so a large birefringence may be half the real one, and a small one many times too small or of the wrong sign. If p, d or f levels of Cm and I form a band edge, spin–orbit coupling mixes them, which can brighten a weak or forbidden transition, though not one that parity forbids. r²SCAN+rVV10 misplaces the f levels of Cm, so the transitions from or to them are unreliable.", "The order of its spins splits polarisations that the given structure makes alike, so the spread of the onsets is unsure, and the birefringence may owe something to that order."]}, "run_times": {"this_property": ["HSE06 single point with band energies (16 atoms, 20 k-points, bands at 8 k-points, spin-polarised): 12 min on 16 vCPUs (Intel Xeon).", "r²SCAN+rVV10 single point with independent-particle optics, 2 runs (16 atoms, 128 k-points, spin-polarised): 2.6 min (1 k-point for the optics, 82 empty bands) and 26 min (127 empty bands, k·p interpolation between the k-points) on 16 vCPUs.", "Together these used 11 vCPU-hours."]}}